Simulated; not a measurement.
{"formula": "TlBSe3", "space_group": "Cc", "property": "phonon spectrum", "method": {"name": "harmonic phonons by finite displacements in r²SCAN", "program": "The DFT code for the forces and phonopy 4.13 for the interpolation, with our own scripts for the force constants and sums", "known_error": "In our tests of r²SCAN on insulators without moments, the highest optical frequency at Γ, without any longitudinal shift, was typically 1.3% from the measured one (91 crystals) and the entropy at 298 K 1.2% (62), with nine in ten within about 6 and 4%, but one soft polar mode was 30% too low."}, "notes": ["The force constants are from frozen waves at 6 distinct wavevectors, on a superlattice that is at least 12 Å across.", "The LO–TO splitting is from Born charges and ε∞ found by perturbation theory with r²SCAN.", "The sums over the modes are given whether or not the crystal survives to each temperature, and leave out anharmonicity and thermal expansion.", "An instability between the calculated wavevectors could be missed, as could a weak one to a uniform strain.", "The Debye temperature is that of a Debye spectrum with the same mean frequency, and can lie far from the usual one, which rests on the sound waves.", "Wavevectors q are in the reciprocal axes of the conventional cell. After ≡ comes the shortest equivalent one.", "The vibrations are calculated without spin–orbit coupling, which can shift them with such heavy atoms."], "caution": "Some of these results are doubtful; see the notes after them.", "structure": {"cell": {"a": 7.366, "b": 12.324, "c": 6.207, "beta": 116.77}, "sites": [["Tl", "4a", 0, 0.169, 0], ["B", "4a", 0.0341, 0.4774, 0.5981], ["Se", "4a", 0.208, 0.4481, 0.9583], ["Se", "4a", 0.2748, 0.066, 0.5415], ["Se", "4a", 0.4214, 0.1643, 0.9096]], "relaxed_in": "r²SCAN", "starting_structure": "a measured one from the Crystallography Open Database"}, "values": {"has_imaginary_modes": null, "highest_frequency_cm-1": 660, "optical_frequencies_at_gamma_cm-1": [26, 29, 30, 38, 38, 41, 47, 76, 80, 97, 128, 137, 141, 144, 151, 185, 202, 227, 232, 263, 274, 545, 552, 565, 579, 642, 660], "frequencies_at_zone_boundary_cm-1": {"q = (1/2, 1/2, 0)": [10, 19, 24, 27, 34, 40, 43, 44, 50, 60, 79, 82, 101, 131, 141, 142, 144, 154, 184, 202, 225, 232, 263, 275, 545, 550, 564, 578, 645, 658], "q = (0, 0, 1/2)": [13, 13, 25, 25, 34, 34, 41, 41, 58, 58, 71, 71, 114, 114, 142, 142, 158, 158, 191, 191, 225, 225, 269, 269, 551, 551, 596, 596, 644, 644], "q = (1, 0, 0) ≡ (0, 1, 0)": [17, 21, 25, 27, 32, 41, 45, 47, 50, 61, 78, 82, 104, 128, 139, 143, 146, 152, 184, 200, 226, 232, 262, 275, 544, 550, 562, 581, 643, 656], "q = (1/2, 1/2, 1/2)": [20, 23, 27, 28, 38, 40, 42, 45, 58, 67, 75, 77, 115, 117, 142, 147, 157, 161, 191, 192, 222, 223, 269, 269, 546, 547, 592, 599, 638, 641], "q = (1, 0, 1/2) ≡ (0, 1, 1/2)": [23, 23, 28, 28, 37, 37, 46, 46, 66, 66, 75, 75, 116, 116, 142, 142, 162, 162, 191, 191, 223, 223, 269, 269, 548, 548, 593, 593, 641, 641]}, "dispersion_cm-1": {"(ζ, 0, 0)": {"ζ = 0": [0, 0, 0, 26, 29, 30, 38, 41, 46, 63, 76, 82, 97, 128, 138, 141, 144, 151, 185, 202, 227, 232, 263, 274, 545, 552, 566, 579, 647, 660], "ζ = 1/2": [8, 19, 27, 32, 34, 39, 42, 46, 46, 61, 80, 81, 101, 131, 141, 143, 143, 154, 184, 202, 225, 232, 263, 275, 545, 550, 564, 578, 646, 658], "ζ = 1": [17, 21, 25, 27, 32, 41, 45, 47, 50, 61, 78, 82, 104, 128, 139, 143, 146, 152, 184, 200, 226, 232, 262, 275, 544, 550, 562, 581, 643, 656]}, "(0, ζ, 0)": {"ζ = 0": [0, 0, 0, 28, 30, 36, 38, 39, 47, 59, 79, 79, 97, 129, 137, 141, 145, 151, 185, 202, 227, 232, 263, 275, 545, 552, 565, 581, 642, 660], "ζ = 1/2*": [10, 16, 22, 26, 34, 38, 41, 42, 48, 60, 78, 81, 101, 128, 138, 142, 146, 151, 185, 201, 226, 232, 263, 275, 545, 551, 564, 581, 642, 658], "ζ = 1": [17, 21, 25, 27, 32, 41, 45, 47, 50, 61, 78, 82, 104, 128, 139, 143, 146, 152, 184, 200, 226, 232, 262, 275, 544, 550, 562, 581, 643, 656]}, "(0, 0, ζ)": {"ζ = 0": [0, 0, 0, 26, 29, 30, 38, 38, 41, 58, 76, 81, 99, 128, 137, 141, 144, 151, 185, 202, 227, 232, 263, 274, 545, 552, 574, 579, 645, 660], "ζ = 1/4*": [13, 15, 20, 26, 31, 38, 39, 43, 46, 59, 71, 81, 96, 128, 139, 142, 151, 154, 183, 201, 226, 229, 265, 273, 545, 554, 582, 590, 644, 654], "ζ = 1/2": [13, 13, 25, 25, 34, 34, 41, 41, 58, 58, 71, 71, 114, 114, 142, 142, 158, 158, 191, 191, 225, 225, 269, 269, 551, 551, 596, 596, 644, 644]}}, "density_of_states": {"bin_width_cm-1": 40, "percent_of_modes": [19, 18, 6, 16, 5, 9, 7, 0, 0, 0, 0, 0, 0, 7, 7, 1, 6]}, "mean_frequency_cm-1": 209, "mean_frequency_by_element_cm-1": {"Tl": 34, "B": 567, "Se": 148}, "debye_temperature_of_the_mean_frequency_K": 401, "widest_gap_cm-1": 267, "branch_groups": [{"branches": 12, "range_cm-1": [0, 85], "kinetic_energy_percent": {"Tl": 50, "Se": 49}}, {"branches": 6, "range_cm-1": [95, 163], "kinetic_energy_percent": {"Se": 97}}, {"branches": 2, "range_cm-1": [182, 202], "kinetic_energy_percent": {"Se": 98}}, {"branches": 2, "range_cm-1": [222, 232], "kinetic_energy_percent": {"Se": 100}}, {"branches": 2, "range_cm-1": [262, 275], "kinetic_energy_percent": {"Se": 100}}, {"branches": 2, "range_cm-1": [542, 554], "kinetic_energy_percent": {"B": 94}}, {"branches": 2, "range_cm-1": [562, 599], "kinetic_energy_percent": {"B": 94}}, {"branches": 2, "range_cm-1": [637, 660], "kinetic_energy_percent": {"B": 96}}], "zero_point_energy_meV_per_atom": 38.9, "vibrational_free_energy_meV_per_atom": {"50 K": 36, "100 K": 29, "200 K": 2, "298 K": -35, "600 K": -188, "1000 K": -449}, "vibrational_entropy_J_per_K_mol_atoms": {"50 K": 10.3, "100 K": 19.4, "200 K": 31.7, "298 K": 40.0, "600 K": 56.2, "1000 K": 68.6}, "isochoric_heat_capacity_J_per_K_mol_atoms": {"50 K": 10.6, "100 K": 15.5, "200 K": 19.8, "298 K": 21.9, "600 K": 24.0, "1000 K": 24.6}, "isochoric_specific_heat_at_298_K_J_per_g_K": 0.242, "mean_on_site_force_constant_N_per_m": {"Tl": 17, "B": 213, "Se": 145}, "rms_displacement_along_one_axis_at_298_K_Å": null, "rms_displacement_along_one_axis_at_0_K_Å": null, "rms_displacement_by_axis_at_298_K_Å": null}, "ground_state": {"method": "r²SCAN", "program": "dft", "energy_above_hull_meV_per_atom": 5, "magnetic_order": "none"}, "notes_on_the_results": {"notes": ["No mode is imaginary at the wavevectors that were calculated. Between them the interpolation dips to 10i cm⁻¹ in a few modes, which is probably its own error. Calculated directly at q = (1/2, 0, 0), where it gave 9i, the lowest mode is 8 cm⁻¹.", "The optical frequencies at Γ are without the shift of the longitudinal modes, which takes none above the highest.", "The zone's boundary is listed only where a wave doubles the cell. The softest mode there has 58% of its kinetic energy on Tl and 42% on Se. Tl moves furthest.", "The displacements are unsettled and may be far off, and the sums at 50 to 200 K are less sure than the rest, since they rest on the longest waves, which the interpolation makes too soft.", "A mode at Γ or on the zone's boundary is too soft, beside the calculation's noise, to be sure of its frequency or that it's real.", "The dispersion's lines are in the reciprocal axes of the conventional cell, and run from Γ up to the wave that doubles the primitive cell. A point with * is interpolated, which is least sure for the lowest branches, and can make a real mode imaginary. At ζ = 0 the longitudinal modes have their shift for that direction. Here the interpolation may well make the lowest modes too soft.", "The remaining notes are on the crystal's structure and ground state.", "An estimate puts this formula's other structure higher. It rests on a stored DFT result in the DFT code's r²SCAN+rVV10, shifted by a fit to the scale of the DFT code's r²SCAN. Only the shift depends on a structure that a learned potential relaxed.", "Without spin–orbit coupling, a narrow gap in r²SCAN of a compound of Sb, Te, Hg or Tl can be too wide as well as too narrow."]}, "run_times": {"this_property": ["r²SCAN single point, 2 runs (10 atoms): 23 s (96 k-points) and 26 s (128 k-points) on 4 vCPUs (AMD EPYC).", "r²SCAN single point, 152 runs: from 8 s (10 atoms, 128 k-points) to 39 s (40 atoms, 24 k-points) on 16 vCPUs (AMD EPYC), summing to 51 min.", "r²SCAN DFPT permittivity and Born charges with their ground state (10 atoms, 60 k-points, further k-points of its own for the field's response): 38 s on 16 vCPUs (AMD EPYC).", "phonopy, phonon spectrum and thermal properties from given force constants (10 atoms): 3 s on 4 vCPUs (AMD EPYC).", "phonopy, phonon density of states from given force constants (10 atoms): 1 s on 4 vCPUs (AMD EPYC).", "phonopy, phonon dispersion from given force constants (10 atoms): 1 s on 4 vCPUs (AMD EPYC).", "Together these used 14 vCPU-hours."]}}